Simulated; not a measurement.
{"formula": "BaSi7N10", "space_group": "Pc", "property": "point defect", "of": {"defect": "K on Ba's site"}, "method": {"name": "DD-RSH-CAM supercell at one k-point, with the atoms held where r²SCAN left them after a search in PBEsol, and corrected for its size", "program": "VASP 6.6.1, with our DFT code for the band gap and the permittivities, and pydefect 0.10.1 for the correction", "known_error": "Four deep acceptors' levels were 0.4 to 1.2 eV deeper than measured."}, "notes": ["Charges from +1 to −1 were calculated, in a supercell of 72 atoms whose images lie 9.6 Å apart. There, at one mean-value k-point, away from Γ, VASP relaxed eight defect structures with PBEsol, and then, with r²SCAN, the best at each charge that the defect held. A relaxation stops, often at its first step in the second functional, once it is predicted to gain under 4 meV more in the first or 8 meV in the second, and that gain is counted. One that runs out of steps may have up to 50 meV left. The size correction (after Kumagai and Oba) uses a static permittivity of 10.6 to 13.8 by axis.", "Only the nearest neighbours are listed, so longer bonds may be left out.", "The remaining notes are on the crystal's structure and ground state.", "The gap in r²SCAN is typically 20 to 30% too narrow, by our tests."], "caution": "Some of these results are doubtful; see the notes after them.", "values": {"host_band_gap_eV": 6.31, "stable_charges": [0, -1], "further_charges_may_be_stable": true, "transition_levels": [{"charges": "0/-1", "above_valence_band_eV": 1.46, "below_conduction_band_eV": 4.84}]}, "structure": {"cell": {"a": 6.873, "b": 6.718, "c": 9.626, "beta": 106.22}, "sites": [["Ba", "2a", 0.0003, 0.0947, 0.0009], ["Si", "2a", 0.1103, 0.3759, 0.3648], ["Si", "2a", 0.2932, 0.3655, 0.6798], ["Si", "2a", 0.4202, 0.0269, 0.3442], ["Si", "2a", 0.476, 0.3713, 0.9851], ["Si", "2a", 0.603, 0.0276, 0.6563], ["Si", "2a", 0.6635, 0.3814, 0.2888], ["Si", "2a", 0.8508, 0.3939, 0.5996], ["N", "2a", 0.0718, 0.3885, 0.5407], ["N", "2a", 0.2154, 0.159, 0.3417], ["N", "2a", 0.2559, 0.4156, 0.8487], ["N", "2a", 0.3913, 0.1324, 0.6963], ["N", "2a", 0.4616, 0.4629, 0.1487], ["N", "2a", 0.5137, 0.1171, 0.0003], ["N", "2a", 0.6379, 0.1307, 0.307], ["N", "2a", 0.6744, 0.4996, 0.9486], ["N", "2a", 0.8009, 0.1678, 0.6546], ["N", "2a", 0.881, 0.4223, 0.2352]], "relaxed_in": "r²SCAN", "starting_structure": "a calculated one from the Materials Project"}, "ground_state": {"method": "r²SCAN", "program": "our DFT code", "energy_above_hull_meV_per_atom": 0, "magnetic_order": "none"}, "notes_on_the_results": {"notes": ["VASP then ran DD-RSH-CAM on three of the defect's structures and on the perfect cell, with the atoms held. Those are the states that were stable in r²SCAN or might become so, and the hybrid hasn't tested any other charge. The valence-band top is the perfect cell's highest level, moved by r²SCAN's step from its k-point to the true top, and the gap of 6.3 eV is DD-RSH-CAM's by our DFT code. DD-RSH-CAM's share of exact exchange falls from 100% at short range to 24% at long range, which is the inverse of the crystal's electronic permittivity, and is half way between at 0.3 Å.", "As the Fermi level rises through the gap, the defect's charge goes from 0 to −1. (0/−1) lies 1.46 eV above the valence-band top and 4.84 eV below the conduction-band bottom. No positive state was found to be stable in the gap (but no starting structure put a second hole into the first one's distortion).", "Counting from the valence-band top, the study from r²SCAN's energies, in HSE06's gap of 5.3 eV, has (0/−1) at 1.04 eV. That puts (0/−1) 4.23 eV below HSE06's conduction-band bottom. That study's energy at a charge of 0 isn't plain r²SCAN's, whose self-interaction tends to spread a carrier. The trapped hole's energy is taken from its orbital, as calculated in the same structure without that carrier.", "At a charge of −1, it has 13 N at 3.02 to 3.56 Å and 3 Si at 3.58 to 3.66 Å, where Ba had 13 N at 2.88 to 3.53 Å and 3 Si at 3.56 to 3.69 Å. At a charge of 0, with one unpaired electron and 75% of the atoms' spin on one N, it has 13 N at 3.02 to 3.50 Å and 4 Si at 3.61 to 3.65 Å, where Ba had 13 N at 2.88 to 3.53 Å and 4 Si at 3.58 to 3.80 Å.", "At a charge of 0, DD-RSH-CAM leaves a force of 0.7 eV/Å, net of any in the perfect cell, on an atom, so that state might gain up to some tenths of an eV by relaxing. With self-interaction taken out, the study in r²SCAN traps a hole 1.04 eV from the valence-band top, at a charge of 0. Methods can differ by half an eV or more on such a carrier, even on one structure."]}, "run_times": {"this_property": ["Our DFT code, r²SCAN DFPT permittivity and Born charges with their ground state (36 atoms, 24 k-points, further k-points of its own for the field's response): 26 s on 16 vCPUs (AMD EPYC).", "Our DFT code, RPA@r²SCAN dielectric matrix at one q-point with its ground state (36 atoms, 2 k-points, 1,780 empty bands, 150 eV screening cutoff): 82 s on 16 vCPUs (AMD EPYC).", "Our DFT code, DD-RSH-CAM single point (36 atoms, 12 k-points): 1.9 min on 16 vCPUs (AMD EPYC).", "Our DFT code, DD-RSH-CAM's screened stand-in single point with band energies (36 atoms, 12 k-points, bands at 1 k-point): 2.1 min on 16 vCPUs (AMD EPYC).", "Our DFT code, r²SCAN single point (36 atoms, 24 k-points): 26 s on 4 vCPUs (AMD EPYC).", "Our DFT code, HSE06 single point with band energies (36 atoms, 12 k-points, bands at 1 k-point): 98 s on 16 vCPUs (AMD EPYC).", "Our DFT code, r²SCAN single point with band energies (36 atoms, 48 k-points, bands at 4 k-points): 15 s on 16 vCPUs (AMD EPYC).", "Our DFT code, r²SCAN DFPT Γ-point phonons, permittivity and Born charges with their ground state (36 atoms, 24 k-points, further k-points of its own for the field's response): 1.8 min on 16 vCPUs (AMD EPYC).", "pydefect, finite-size charge corrections, 17 runs: 2 to 4 s each on 4 vCPUs (AMD EPYC), summing to 52 s.", "Its runs, timed or not, include those on the perfect crystal, and the semilocal search for the defect's structures."]}}